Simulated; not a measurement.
{"formula": "Sc5HfIn6", "space_group": "Immm", "property": "Bader charges", "method": {"name": "r²SCAN, with Bader's analysis of the density", "program": "our DFT code", "known_error": "In our tests on over 100 crystals, our DFT code's and VASP's mean charges of an element differed by 0.01 e in the median, and by about 0.3 e at most, in perchlorates, where our DFT code's match a calculation with all the electrons."}, "notes": ["Sites are numbered by element in the order of the structure's list, and are given only where an element's atoms differ by 0.05 e or more.", "A Bader charge is not an oxidation state: in a salt it's usually smaller, and in an alloy it also counts how the atoms share the space.", "Our own script averages the atoms' charges, and gives any maximum of the density on a bond between two like atoms of a non-metal or metalloid to those atoms.", "Electrons between the atoms, as in an electride, count as an atom's unless the density has a maximum there.", "The values leave out spin–orbit coupling.", "The remaining notes are on the crystal's structure and ground state.", "r²SCAN can give a metal moments that are too large, or that the real one lacks, and can choose the wrong order."], "caution": "The crystal's structure or ground state is in some doubt; see the notes after the results.", "values": {"mean_charges_e": {"Sc": 1.25, "Hf": 0.69, "In": -1.16}, "charges_of_unlike_sites_e": {"In1": -1.11, "In2": -1.18}, "mean_basin_volumes_Å3": {"Sc": 13.7, "Hf": 20.8, "In": 29.3}}, "structure": {"cell": {"a": 4.483, "b": 8.806, "c": 13.436}, "sites": [["Sc", "2a", 0, 0, 0], ["Sc", "4i", 0, 0, 0.3354], ["Sc", "4j", 0.5, 0, 0.1676], ["Hf", "2d", 0.5, 0, 0.5], ["In", "4h", 0, 0.2512, 0.5], ["In", "8l", 0, 0.2493, 0.1663]], "relaxed_in": "r²SCAN", "starting_structure": "a calculated one from the Alexandria database"}, "ground_state": {"method": "r²SCAN", "program": "our DFT code", "energy_above_hull_meV_per_atom": 11, "magnetic_order": "antiferromagnetic", "kind_of_order_is_decided_in_this_method": false}, "notes_on_the_results": {"notes": ["The remaining notes are on the crystal's structure and ground state.", "The magnetic order is undecided, since the lowest states are too close to rank with confidence."]}, "run_times": {"this_property": ["Our DFT code, r²SCAN single point with Bader charges (24 atoms, 162 k-points, spin-polarised): 83 s on 16 vCPUs (AMD EPYC)."]}}